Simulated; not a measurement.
{"formula": "Cs2NiIrO6", "space_group": "P-3m1", "property": "orbital make-up of the electronic states", "method": {"name": "r²SCAN+U (U = 2.4 eV on Ni), with Löwdin's projections of the states", "program": "our DFT code", "known_error": "In our tests on eleven compounds of Cr to Ni, VASP's U, which acts on other orbitals than our DFT code's, gave the d states 1 to 9 points more of the valence edge, in one made the lowest empty state another band's, and moved the d states' centre up by up to 0.4 eV and the anion's p down by up to 0.6 in the five where those were compared, while another choice of orbitals often changes a share by 10 to 60% of itself."}, "notes": ["Our DFT code projects the states on free atoms' orbitals, made orthogonal by Löwdin's method, and our own script averages over energy, so counts and shares are approximate.", "A shell's centre is the mean energy of the middle 80% of its filled states, over all its element's atoms, and its marks are the means around their 10% and 90% points. Its count includes its share of the bonds, so a formally empty shell has one too.", "What a shell has below the lowest energy that is counted, as in the 2s bands of N, O and F, is left out, so its count can be short.", "Energies are from the valence-band top, and states are counted down to −12 eV, or −17 for Cs 5p. A shell may have gaps between its marks, so its centre is a mean and needn't be a level. Weight in a distant band can pull a mark far out, and the centre too.", "The U lowers the filled states of the shell that it acts on and raises the empty ones, so these figures depend on its size.", "The shares of the highest filled and the lowest empty state are means over any states that are degenerate with them. Those within 0.3 eV can differ, since a flatter band nearby can outweigh that state.", "The rest of the states lies in shells that aren't named, such as most elements' outer s, or in no orbital, as between the atoms. Most metals' empty p shells aren't projected on, so their neighbours' counts and shares take in part of that weight.", "The empty d shell of Cs isn't projected on, so the other atoms' shares take in part of that weight.", "These states are calculated without spin–orbit coupling, which would split Cs 5p and Ir 5d.", "The remaining notes are on the crystal's structure and ground state.", "With spin–orbit coupling a gap in r²SCAN+U is usually too narrow, so it needn't be nearer the real one than the gap without.", "The magnetic orders were compared without spin–orbit coupling, which is strong on Ir, and can change which is lowest.", "r²SCAN+U can choose the wrong magnetic order, or give one to a crystal that really has none."], "caution": "The crystal's structure or ground state is in some doubt; see the notes after the results.", "values": {"filled_shells": {"Cs 5p": {"electrons_per_atom": 6.0, "centre_eV": -6.56, "lower_mark_eV": -7.1, "upper_mark_eV": -5.4}, "Ni 3d": {"electrons_per_atom": 8.0, "centre_eV": -3.92, "lower_mark_eV": -5.9, "upper_mark_eV": -1.7}, "Ir 5d": {"electrons_per_atom": 6.1, "centre_eV": -4.68, "lower_mark_eV": -7.1, "upper_mark_eV": -0.3}, "O 2p": {"electrons_per_atom": 4.8, "centre_eV": -2.75, "lower_mark_eV": -6.0, "upper_mark_eV": -0.6}}, "shares_within_0.3_eV_of_the_valence_band_top_percent": {"O 2p": 68, "Ir 5d": 24, "Ni 3d": 5, "the rest": 3}, "shares_within_0.3_eV_of_the_conduction_band_bottom_percent": {"O 2p": 49, "Ir 5d": 38, "Ni 3d": 9, "the rest": 3}, "shares_of_the_highest_filled_state_percent": {"O 2p": 64, "Ir 5d": 27, "Ni 3d": 7, "the rest": 2}, "shares_of_the_lowest_empty_state_percent": {"O 2p": 52, "Ir 5d": 31, "Ni 3d": 14, "the rest": 3}}, "structure": {"cell": {"a": 6.36, "c": 5.03}, "sites": [["Cs", "2d", "1/3", "2/3", 0.2257], ["Ni", "1a", 0, 0, 0], ["Ir", "1b", 0, 0, 0.5], ["O", "6i", 0.1308, 0.8692, 0.7561]], "relaxed_in": "r²SCAN+U (U = 2.4 eV on Ni)", "starting_structure": "a calculated one from the Alexandria database"}, "ground_state": {"method": "r²SCAN+U", "program": "our DFT code", "energy_above_hull_meV_per_atom": 66, "magnetic_order": "antiferromagnetic"}, "notes_on_the_results": {"notes": ["The highest energy at which Cs 5p holds most of the states is −6.28 eV, with no empty range between that and the next filled states.", "The remaining notes are on the crystal's structure and ground state.", "The crystal has moments on Ir, which has no U, and in our tests on such compounds the gap in r²SCAN+U was typically a third of HSE06's."]}, "run_times": {"this_property": ["Our DFT code, r²SCAN+U single point with density of states (20 atoms, 6×6×6 k-mesh, 11×11×11 k-mesh for the density of states, spin-polarised): 3.0 min on 16 vCPUs (Intel Xeon)."]}}